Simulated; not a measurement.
{"formula": "CaAs", "space_group": "P-62m", "property": "refractive index and optical absorption", "method": {"name": "r²SCAN+rVV10 by independent particles, moved to HSE06's gap, without excitons, local fields, phonons or spin–orbit coupling", "program": "dft", "known_error": "In our tests on 54 crystals with direct gaps over 1.2 eV, it missed the refractive index measured below the gap by 3% on average, while Abbe numbers were about a quarter too high, and absorption near the edge was often only half the measured."}, "notes": ["Local fields, which are strong in a molecule or a molecular ion, would lower the index most along its bonds, and can halve the birefringence."], "caution": "Some of these results are doubtful; see the notes after them.", "structure": {"cell": {"a": 7.831, "c": 5.884}, "sites": [["Ca", "3f", 0.3156, 0, 0], ["Ca", "3g", 0.6497, 0, 0.5], ["As", "2e", 0, 0, 0.2878], ["As", "4h", "1/3", "2/3", 0.2172]], "relaxed_in": "r²SCAN+rVV10", "starting_structure": "a measured one from the Crystallography Open Database"}, "values": {"refractive_index_at_long_wavelengths": 2.91, "electronic_permittivity": 8.71, "refractive_index_at_589_nm": 3.6, "refractive_index_at_589_nm_by_polarisation": {"across c": 2.84, "along c": 5.12}, "birefringence_at_long_wavelengths": 1.063, "birefringence_at_589_nm": 2.281, "abbe_number": null, "onset_of_direct_absorption_at_1_per_μm_eV": 2.0, "onset_above_band_gap_eV": 1.61, "onset_of_direct_absorption_at_10_per_μm_eV": 2.41, "direct_absorption_at_589_nm_per_μm": 3.8, "efficiency_of_an_ideal_solar_cell_0.5_μm_thick_by_direct_absorption_percent": 1.8}, "ground_state": {"method": "r²SCAN+rVV10", "program": "dft", "energy_above_hull_meV_per_atom": 0, "magnetic_order": "none"}, "notes_on_the_results": {"notes": ["Every transition is moved up by 0.37 eV, which makes the least direct gap 1.60 eV, as in HSE06. The band gap in HSE06 is 0.39 eV, and without phonons nothing is absorbed between the two.", "The transition across r²SCAN+rVV10's least direct gap, at A, is weak: its Kane energy 2|p|²/m is 0.16 eV, as a mean over polarisations (0.24 across c and 0.00 along c). That is summed over the 2 transitions within about 0.03 eV of the lowest. The first transition at that point whose mean Kane energy is 1 eV or more lies 0.74 eV higher.", "Direct absorption that is under 1 per μm, but can still matter in a thick piece, begins at the least direct gap of 1.60 eV.", "Some polarisation reaches 1 per μm at 1.95 eV, and at 2.12 eV all of them do, a spread of 0.17 eV. By axis, it is first reached at 2.12 eV across c and 1.95 eV along c.", "Up to 9 eV, the mean ε₂, smoothed, has peaks of 17 at 2.8 eV, 11 at 4.7 eV, 9.5 at 5.9 eV and 5.7 at 7.7 eV.", "Light of 589 nm lies above the direct gap, so the index there is the real part of a complex one, which we haven't tested and which can change fast with the wavelength. The mean index rises by 0.7169 from 656 to 486 nm, for an Abbe number of 3.6, which doesn't count, since the crystal absorbs at or near those wavelengths.", "The mean indices, the absorption, its onsets and the efficiency are from n and k averaged over the three principal polarisations, whose permittivities are the eigenvalues of the complex tensor. The electronic permittivity is the mean of those eigenvalues in the static limit, and so needn't be the mean index squared. At 589 nm the three polarisations have indices of 2.84, 2.84 and 5.12, and coefficients 4πk/λ of 0.91, 0.91 and 9.6 per μm. Where the polarisations differ much, a real film or powder can be far from their mean, depending on its grains' size and orientation.", "Sunlight (AM1.5G) offers 67.1 mA/cm² above the band gap of 0.39 eV, of which a film 500 nm thick on a mirror, with no reflection at its front, absorbs 17.1. With only the radiative loss of a perfect absorber with that gap, a film's efficiency would be 1.8%. That counts only direct absorption. With so indirect a gap a real film also absorbs with a phonon's help, as silicon does, and could be far more efficient.", "Spin–orbit coupling, which is left out, narrows the least direct gap by 0.12 eV, and may move the onsets by as much. A solar cell's efficiency could be far from this one.", "The onsets share the error of HSE06's gap. In our tests on 27 semiconductors to which it gave under 1 eV, HSE06 missed the measured gap by 0.2 eV on average.", "The remaining notes are on the crystal's structure and ground state.", "Learned potentials relaxed some other structures of this formula and put them higher, and DFT didn't calculate them, so one may still be lower.", "In r²SCAN+rVV10, a gap as narrow as this crystal's is often half the real one, or less."]}, "run_times": {"this_property": ["HSE06 single point with band energies (12 atoms, 80 k-points, bands at 2 k-points): 1.9 min on 16 vCPUs (AMD EPYC).", "r²SCAN+rVV10 single point with independent-particle optics, 2 runs (12 atoms, 150 k-points): 22 s (1 k-point for the optics, 49 empty bands) and 6.8 min (87 empty bands) on 4 vCPUs (AMD EPYC).", "Together these used 60 vCPU-minutes."]}}